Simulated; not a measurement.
{"formula": "Sc5IrAu2", "space_group": "Pbam", "property": "Bader charges", "method": {"name": "r²SCAN, with Bader's analysis of the density", "program": "our DFT code", "known_error": "In our tests on over 100 crystals, our DFT code's and VASP's mean charges of an element differed by 0.01 e in the median, and by about 0.3 e at most, in perchlorates, where our DFT code's match a calculation with all the electrons."}, "notes": ["Sites are numbered by element in the order of the structure's list, and are given only where an element's atoms differ by 0.05 e or more.", "A Bader charge is not an oxidation state: in a salt it's usually smaller, and in an alloy it also counts how the atoms share the space.", "Our own script averages the atoms' charges, and gives any maximum of the density on a bond between two like atoms of a non-metal or metalloid to those atoms.", "Electrons between the atoms, as in an electride, count as an atom's unless the density has a maximum there.", "The values leave out spin–orbit coupling."], "values": {"mean_charges_e": {"Sc": 1.52, "Ir": -2.99, "Au": -2.3}, "charges_of_unlike_sites_e": {"Sc1": 1.55, "Sc2": 1.49, "Sc3": 1.53}, "mean_basin_volumes_Å3": {"Sc": 11.9, "Ir": 36.0, "Au": 33.1}}, "structure": {"cell": {"a": 6.357, "b": 11.039, "c": 4.611}, "sites": [["Sc", "2a", 0, 0, 0], ["Sc", "4g", 0.147, 0.2858, 0], ["Sc", "4h", 0.1724, 0.5953, 0.5], ["Ir", "2c", 0, 0.5, 0], ["Au", "4h", 0.0878, 0.8479, 0.5]], "relaxed_in": "r²SCAN", "starting_structure": "a calculated one from the Alexandria database"}, "ground_state": {"method": "r²SCAN", "program": "our DFT code", "energy_above_hull_meV_per_atom": 19, "magnetic_order": "none"}, "run_times": {"this_property": ["Our DFT code, r²SCAN single point with Bader charges (16 atoms, 288 k-points): 15 s on 16 vCPUs (AMD EPYC)."]}}